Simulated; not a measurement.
{"formula": "BaAl4O7", "space_group": "Pmn2_1", "property": "point defect", "of": {"defect": "Al vacancy", "site": ["Al", "4b", 0.2495, 0.1781, 0.4708]}, "method": {"name": "HSE06 supercell at one k-point, with the atoms held where r²SCAN left them after a search in PBEsol, and corrected for its size", "program": "VASP 6.6.1, with our DFT code for the band gap and the permittivities, and pydefect 0.10.1 for the correction"}, "notes": ["The remaining notes are on the crystal's structure and ground state.", "The gap in r²SCAN is typically 20 to 30% too narrow, by our tests."], "caution": "Some of these results are doubtful; see the notes after them.", "structure": {"cell": {"a": 12.823, "b": 5.151, "c": 4.902}, "sites": [["Ba", "2a", 0, 0.1774, 0], ["Al", "4b", 0.1188, 0.6794, 0.4802], ["Al", "4b", 0.2495, 0.1781, 0.4708], ["O", "2a", 0, 0.7966, 0.3668], ["O", "4b", 0.1324, 0.735, 0.8288], ["O", "4b", 0.1365, 0.3515, 0.4076], ["O", "4b", 0.2232, 0.8641, 0.3259]], "relaxed_in": "r²SCAN", "starting_structure": "a calculated one from the Alexandria database"}, "values": {"stable_charges": null, "transition_levels": null}, "ground_state": {"method": "r²SCAN", "program": "our DFT code", "energy_above_hull_meV_per_atom": 38, "magnetic_order": "none"}, "notes_on_the_results": {"notes": ["Charges from +3 to −3 were calculated, in a supercell of 96 atoms whose images lie 10.3 Å apart. There, at one mean-value k-point, away from Γ, VASP relaxed 61 defect structures with PBEsol, and then, with r²SCAN, the best at each charge that the defect held. A relaxation stops, often at its first step in the second functional, once it is predicted to gain under 4 meV more in the first or 8 meV in the second, and that gain is counted. One that runs out of steps may have up to 50 meV left. The size correction (after Kumagai and Oba) uses a static permittivity of 9.0 to 12.8 by axis. Of two sites it is on the one that is lowest at a charge of −3, by 0.91 eV in PBEsol. Its other charges were started only there, and on another site its levels may differ.", "VASP then ran HSE06 on seven of the defect's structures and on the perfect cell, with the atoms held. Those are the states that were stable in r²SCAN or might become so, and the hybrid hasn't tested any other charge. The valence-band top is the perfect cell's highest level, moved by r²SCAN's step from its k-point to the true top, and the gap of 6.1 eV is HSE06's by our DFT code.", "Its levels in HSE06 aren't settled, since not every run finished soundly.", "Counting from the valence-band top, the study from r²SCAN's energies, in the same gap, has (+3/+2) at 0.01 eV; (+2/+1) at 0.86 eV; (+1/0) at 1.94 eV; (0/−1) at 2.15 eV; (−1/−3) at 2.87 eV. Not all of that study's levels are settled.", "These further numbers aren't settled. By HSE06's own states, at +2, +1, 0, −1 and −3, (+2/+1) lies 0.91 eV above the valence-band top, (+1/0) lies 1.69 eV above the valence-band top, (0/−1) lies 2.13 eV above the valence-band top and (−1/−3) lies 2.93 eV above the valence-band top.", "The remaining notes are on the crystal's structure and ground state.", "Another structure of this formula, one built by analogy with a form of SrAl₄O₇, in space group C2/c, lies 21 meV per atom below the crystal."], "on_the_method": {"known_error": "This sort of defect wasn't checked systematically, but donors' levels deeper than 0.1 eV were 0.3 eV from measured ones on average, and anion vacancies' 0.5 eV."}}, "run_times": {"this_property": ["Our DFT code, r²SCAN single point (24 atoms, 32 k-points): 23 s on 4 vCPUs (AMD EPYC).", "Our DFT code, HSE06 single point (24 atoms, 18 k-points): 61 s on 16 vCPUs (AMD EPYC).", "Our DFT code, r²SCAN single point with band energies (24 atoms, 64 k-points, bands at 4 k-points): 34 s on 4 vCPUs (AMD EPYC).", "Our DFT code, r²SCAN DFPT Γ-point phonons, permittivity and Born charges with their ground state (24 atoms, 32 k-points, further k-points of its own for the field's response): 64 s on 16 vCPUs (AMD EPYC).", "pydefect, finite-size charge corrections, 71 runs: 2 to 4 s each on 4 vCPUs (AMD EPYC), summing to 2.7 min.", "Its runs, timed or not, include those on the perfect crystal, and the semilocal search for the defect's structures."]}}